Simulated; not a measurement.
{"title": "Diffusion of Cd through Hf, by vacancies", "series": ["Cd in elemental metals, on the host's site", "Guests in Hf, on the host's site"], "method": "Plane-wave PAW DFT in our DFT code, in a neutral periodic cell of the ideal crystal, of fixed size, at 0 K, with no zero-point energy or spin–orbit coupling. The learned potential PET-MAD-S 1.6 proposed starting structures, and gives none of the values. r²SCAN relaxed them with quicker settings: a 2×2×2 k-mesh, a smearing of 0.2 eV, coarser grids, larger cores for a host's late metals, and plane waves that fade out around 390 eV. r²SCAN's energies are single points at those structures, on a 5×5×5 mesh (interpolated from a coarser one) with that cutoff at 390 eV and a search for lower electronic and magnetic states, and are extrapolated from a smearing of 0.1 eV to none. PBEsol, RPBE and optB86b-vdW gave single points on the coarse mesh, with spin only where r²SCAN has moments and with those structures stretched to each one's own lattice, and take r²SCAN's correction for the mesh.", "search": "The potential found 7 forms and tried 38 paths between them. r²SCAN then made 8 relaxations, screened the saddles that could matter by single points, and made 11 climbing-image elastic bands, from bent starts. No saddle's vibrations were calculated. The search allows one vacancy, within 5.7 Å of the guest, and at most one host atom on a wrong site, so it leaves out clusters of vacancies. This is diffusion through the perfect lattice, while in a real film grain boundaries are often much faster.", "definitions": "The migration barrier is the highest saddle of the lowest path found on which the guest can travel without end, over the defect's lowest form. The pair has to travel as a whole, so the vacancy must also get round the guest, or leave it and come back. A binding energy is positive where the two attract. The activation energies are the highest saddle over the lone guest on its site, with and without the cost of making the vacancy, and hold at low temperature while few guests are paired. But where a vacancy costs less than the binding energy, most guests on these sites are paired in equilibrium, so the one with equilibrium vacancies counts from the pair, and equals the migration barrier. Clusters aren't allowed for. A guest that prefers another sort of site has to pay that difference too. A removed host atom joins the host. A relaxation volume is by how much the defect would swell the crystal at a fixed shape (which the bulk modulus also assumes), and directions are on the conventional cell's three axes.", "known_errors": "Against measurements, the main method's activation energies were 7% off on average (0.23 eV, and at worst 32% too low, for Pt in Pt) for self-diffusion in 9 metals, and 6% off on average (0.22 eV, and at worst 17% too high, for Al in Zr) for 14 solutes in Ni, W, Ti and Zr. Differences between guests in one host were off by 0.28 eV, which is 74% of their mean size, and 10 of the 11 over 0.3 eV had the right sign. That misses our mark for the differences. The barrier wasn't checked apart from the other terms. In tests, a final mesh 1.6 times as dense moved 9 barriers by 0.01 eV on average (0.4% of their size, and 0.03 eV at most), and 21 vacancies' formation energies by 0.03 eV on average (1.4% of their size, and 0.13 eV at most). Cells of twice the size moved 14 barriers by 0.09 eV on average (3.0% of their size, and 0.39 eV at most), and 12 vacancies' formation energies by 0.07 eV on average (2.3% of their size, and 0.29 eV at most). VASP in our DFT code's place moved 7 barriers by 0.01 eV on average (0.3% of their size, and 0.02 eV at most), and 4 vacancies' formation energies by 0.01 eV on average (0.3% of their size, and 0.02 eV at most). The search can miss a lower path or form. Of 53 routes that a test searched again, twice as hard and with other potentials, 4 ended with a saddle or a resting form over 0.1 eV lower, and 2 with one that much higher, by up to 23% of the barrier. Binding energies are less sure in proportion. The denser mesh moved 7 of them by 0.03 eV on average (9% of their size, and 0.06 eV at most), and the larger cells moved 10 by 0.04 eV (10%, and 0.14 eV at most).", "host": {"name": "Hf", "structure": "hexagonal close-packed", "space_group": "P6_3/mmc (194)", "r²SCAN lattice constants, Å": [3.199, 3.199, 5.047], "r²SCAN bulk modulus, GPa": 110, "supercell": "96 sites, at least 12.79 Å from their images"}, "values": {"migration barrier, eV": {"r²SCAN": 1.05, "PBEsol": 0.96, "RPBE": 0.88, "optB86b-vdW": 0.92}, "vacancy's formation energy, eV": {"r²SCAN": 2.52, "PBEsol": 2.35, "RPBE": 2.24, "optB86b-vdW": 2.32}, "activation energy with equilibrium vacancies, eV": {"r²SCAN": 3.47, "PBEsol": 3.24, "RPBE": 3.03, "optB86b-vdW": 3.15}, "binding energy of the lowest pair, eV": {"r²SCAN": 0.1, "PBEsol": 0.08, "RPBE": 0.1, "optB86b-vdW": 0.08}, "activation energy at a fixed concentration of vacancies, eV": {"r²SCAN": 0.95, "PBEsol": 0.89, "RPBE": 0.79, "optB86b-vdW": 0.83}, "r²SCAN binding energy of a pair 5.54 Å apart, partly with the quicker settings, eV": -0.05, "the path's highest hop that moves the guest": {"in which": "the guest moves 3.01 Å", "its top over the lowest pair, eV": {"r²SCAN": 1.05, "PBEsol": 0.96, "RPBE": 0.88, "optB86b-vdW": 0.92}}, "directions": "That barrier is for travel within the (0 0 1) plane or any equivalent. A vacancy that goes further than 5.7 Å from the guest wasn't tried, and might open more directions at that barrier.", "migration barrier in all three dimensions (an upper bound), eV": {"r²SCAN": 1.13, "PBEsol": 1.0, "RPBE": 1.04, "optB86b-vdW": 1.02}, "agreement": "r²SCAN, PBEsol, RPBE and optB86b-vdW put the migration barrier from 0.88 to 1.05 eV, a spread of 16% of r²SCAN's value."}, "rates": {"about": "Each is log₁₀ of a rate in s⁻¹, as ν exp(−E/kT) with that functional's energy. ν is 2.2 THz, the frequency in a sine-shaped well of the limiting hop's r²SCAN height, length and mass. That leaves out the entropy and the number of equivalent hops, which can add two or more decades, and an error of 0.1 eV is 0.75 decades at 400 °C.", "one pair's passages over the highest saddle": {"100 °C": {"r²SCAN": -1.9, "PBEsol": -0.7, "RPBE": 0.4, "optB86b-vdW": -0.0}, "400 °C": {"r²SCAN": 4.4, "PBEsol": 5.1, "RPBE": 5.7, "optB86b-vdW": 5.5}, "800 °C": {"r²SCAN": 7.4, "PBEsol": 7.8, "RPBE": 8.2, "optB86b-vdW": 8.0}}, "one guest atom's, with equilibrium vacancies": {"100 °C": {"r²SCAN": -34.5, "PBEsol": -31.4, "RPBE": -28.6, "optB86b-vdW": -30.3}, "400 °C": {"r²SCAN": -13.6, "PBEsol": -11.9, "RPBE": -10.4, "optB86b-vdW": -11.3}, "800 °C": {"r²SCAN": -4.0, "PBEsol": -2.9, "RPBE": -1.9, "optB86b-vdW": -2.5}}}, "the lowest form, in r²SCAN": {"form": "The guest is on a site of Hf, 0.06 Å from its centre. Empty site: Hf (3.1 Å from the guest).", "guest's nearest atoms' distances, Å": {"Hf": [3.09, 3.09, 3.13, 3.14, 3.14, 3.18, 3.18, 3.21, 3.21, 3.21, 3.21]}, "guest's moment, μB": 0.0, "relaxation volume, Å³": -10.3, "atoms around the guest (x y z from it, Å)": "Hf 0.04 1.85 2.48; Hf -1.59 -0.96 2.48; Hf 1.60 -0.92 -2.52; Hf 3.14 0.05 -0.01; Hf 1.53 -2.74 -0.01; Hf -1.62 -0.92 -2.58; Hf -0.02 1.86 -2.58; Hf -1.64 2.76 -0.04; Hf -3.21 0.04 -0.04; Hf -1.60 -2.78 -0.07; Hf 1.61 2.78 -0.07"}, "the highest saddle, in r²SCAN": {"on a hop in which": "the guest moves 3.01 Å", "guest's nearest atoms' distances, Å": {"Hf": [2.89, 2.89, 2.89, 2.9, 3.5, 3.5, 3.51, 3.51]}, "guest's moment, μB": 0.0, "relaxation volume, Å³": -7.4, "atoms around the guest (x y z from it, Å)": "Hf -0.87 2.42 1.32; Hf 2.54 0.46 -1.32; Hf -2.53 -0.47 1.32; Hf 0.87 -2.43 -1.32; Hf 0.82 3.16 -1.27; Hf 2.32 2.29 1.27; Hf -2.32 -2.30 -1.27; Hf -0.82 -3.16 1.27"}, "path": {"about": "Energies here are r²SCAN's with the quicker settings, over form A, which is the lowest with the final ones. These hops can be repeated without end, and each round advances the guest by 1.6 Å along [0 1 0] on average.", "forms": {"A": {"energy, eV": 0.0, "form": "The guest is on a site of Hf, 0.06 Å from its centre. Empty site: Hf (3.1 Å from the guest)."}}, "hops": [{"from": "A", "to": "A", "in which": "the guest moves 3.01 Å", "top, eV": 1.03}, {"from": "A", "to": "A", "in which": "an atom of Hf moves 3.13 Å", "top, eV": 0.88}]}, "run_times": ["r²SCAN relaxation of the perfect supercell, in our DFT code (96 atoms): 105 s on 16 vCPUs (AMD EPYC).", "r²SCAN single points at the full cutoff, on the fine mesh with a search for lower electronic states, and on the coarse mesh, in our DFT code, 2 runs (95 to 96 atoms): 1,105 to 1,167 s each on 32 vCPUs (AMD EPYC).", "single points in PBEsol, RPBE, optB86b-vdW, in our DFT code, 2 runs (95 to 96 atoms): 333 to 343 s each on 8 vCPUs (AMD EPYC).", "relaxations of a reference crystal or molecule in each functional, in our DFT code, 4 runs (2 atoms): 8 to 20 s each on 8 vCPUs (AMD EPYC, AMD EPYC 9755, Intel Xeon 6975P-C).", "a search for forms and paths with the learned potential PET-MAD-S 1.6, which only proposes structures (95 atoms): 201 s on 8 vCPUs (AMD EPYC).", "a stretch of the search for the lowest path, which is many r²SCAN relaxations and elastic bands, in our DFT code (95 atoms): 340 s on one H100.", "r²SCAN single points at the full cutoff, on the fine mesh with a search for lower electronic states, and on the coarse mesh, in our DFT code, 7 runs (95 to 96 atoms): 54 to 115 s each on one H100.", "single points in PBEsol, RPBE, optB86b-vdW, in our DFT code, 2 runs (95 to 96 atoms): 16 to 97 s each on one H100.", "a search for single sites' forms with the learned potential PET-MAD-S 1.6, which only proposes structures, 2 runs (95 to 96 atoms): 38 to 109 s each on 4 vCPUs (AMD EPYC, Intel Xeon).", "r²SCAN relaxations of one site, in our DFT code, 2 runs (95 to 96 atoms): 364 s each on 8 vCPUs (AMD EPYC, AMD EPYC 9755)."]}